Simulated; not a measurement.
{"formula": "Ti2Ag", "space_group": "I4/mmm", "property": "relaxed structure and ground state", "method": {"name": "r²SCAN0", "program": "dft", "in_general": "The crystal is relaxed with density functional theory in a plane-wave PAW code, using r²SCAN0, a hybrid of r²SCAN with a quarter of exact exchange, with spin. DFT starts from a learned potential's guess (PET-MAD or PET-OMat) where that lies near the starting structure, and from the starting structure too where the guess goes far. A few collinear magnetic orders are tried wherever a moment survives, and the relaxation keeps the starting symmetry unless such an order lowers it. All this is at 0 K, for perfectly ordered crystals, without zero-point energy, spin–orbit coupling, a Hubbard U or long-range dispersion forces. Here r²SCAN relaxes each crystal first and searches its magnetic orders. r²SCAN0 then relaxes it again on a coarser k-mesh, and its energy is corrected to the usual mesh by the change that r²SCAN shows between the two. In HSE06, where we tested it, that leaves an error of about 2 meV per atom in an insulator, and up to 20 in a metal. Where both functionals give a crystal no moments and a gap of over 0.15 eV, and r²SCAN shows that the coarser mesh displaces its structure, that is corrected in the same way."}, "notes": ["r²SCAN0 began from r²SCAN's result, and ran on a coarser k-mesh. Its energy is corrected to the usual mesh by the change that r²SCAN shows between the two, which in a metal leaves it uncertain by 5 to 20 meV per atom."], "values": {"volume_Å3_per_atom": 16.93, "density_g_per_cm3": 6.66, "formation_energy_eV_per_atom": 0.028, "band_gap_eV": 0.0, "magnetic_order": "none"}, "structure": {"cell": {"a": 2.938, "c": 11.766}, "sites": [["Ti", "4e", 0, 0, 0.3279], ["Ag", "2a", 0, 0, 0]], "relaxed_in": "r²SCAN0", "starting_structure": "a calculated one from the Materials Project", "before_relaxation": {"space_group": "I4/mmm", "cell": {"a": 2.945, "c": 11.824}, "sites": [["Ti", "4e", 0, 0, 0.3285], ["Ag", "2a", 0, 0, 0]]}}, "notes_on_the_results": {"notes": ["Relaxed Ti₂Ag: space group I4/mmm, 3 atoms in the primitive cell, 16.93 Å³ per atom, 6.66 g/cm³", "Neighbours: Ti has 8 Ti (4 at 2.77 and 4 at 2.94 Å) and 4 Ag at 2.90 Å [cuboctahedron]. Ag has 8 Ti at 2.90 Å and 4 Ag at 2.94 Å [cuboctahedron].", "Formation energy: 0.028 eV per atom, from ω-Ti (space group P6/mmm, ferrimagnetic in the lowest state that our search found in r²SCAN0, unlike the real metal; r²SCAN0 puts this form 99 meV per atom lower than hcp Ti) and fcc Ag (space group Fm-3m).", "Magnetism: no moments. No lower state with moments came from a search in r²SCAN, or from a start with high spins in r²SCAN0.", "r²SCAN had relaxed the crystal to 17.08 Å³ per atom.", "Band gap (r²SCAN0): none, so it is a metal."]}, "run_times": {"this_calculation": ["r²SCAN single point, 6 runs (3 atoms): from 3 s (576 k-points, light settings) to 9 s (243 k-points, spin-polarised) on 4 vCPUs (Intel Xeon), summing to 31 s.", "r²SCAN relaxation (3 atoms, 800 k-points, 6 steps): 8 s on 4 vCPUs (Intel Xeon).", "r²SCAN relaxation (3 atoms, 4,096 k-points, 8 steps): 17 s on 16 vCPUs (Intel Xeon).", "r²SCAN0 single point, 3 runs (3 atoms, 512 k-points): from 82 s (spin-polarised) to 35 min on 16 vCPUs (AMD EPYC), summing to 41 min.", "r²SCAN0 relaxation (3 atoms, 512 k-points, 5 steps): 98 min on 16 vCPUs (AMD EPYC).", "Together these used 37 vCPU-hours."]}}